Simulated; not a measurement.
{"formula": "Rb2AgPuCl6", "space_group": "I4/m", "property": "band gap", "method": {"name": "HSE06, without phonons or spin–orbit coupling", "program": "dft", "known_error": "We have no test on such magnets, and in our tests on four magnetic dioxides of actinides HSE06 missed the measured gap by 0.3 eV on average."}, "notes": ["Spin–orbit coupling, which is left out, splits a partly filled f shell, and may change this gap markedly.", "Coordinates of k are in the reciprocal axes of the conventional cell.", "The remaining notes are on the crystal's structure and ground state.", "A partly filled 5f shell has several states in r²SCAN, and a calculation can end in one that is up to 0.1 eV per atom above the lowest, with another gap and another ranking of the magnetic orders.", "r²SCAN puts the filled 5f levels of plutonium too high and the empty ones too low, so the real gap may be much wider than r²SCAN's, as it was by 1.5 to 2 eV in our tests of three dioxides.", "r²SCAN+rVV10 can choose the wrong magnetic order, or give one to a crystal that really has none."], "caution": "The crystal's structure or ground state is in some doubt; see the notes after the results.", "structure": {"cell": {"a": 7.349, "c": 10.961}, "sites": [["Rb", "4d", 0, 0.5, 0.25], ["Ag", "2a", 0, 0, 0], ["Pu", "2b", 0, 0, 0.5], ["Cl", "4e", 0, 0, 0.2533], ["Cl", "8h", 0.1823, 0.3151, 0]], "relaxed_in": "r²SCAN+rVV10", "starting_structure": "a calculated one from the Open Quantum Materials Database"}, "values": {"band_gap_eV": 3.32, "gap_type": "direct", "valence_top_at": "zone-boundary point k = (0.5, 0, 0.5)", "conduction_bottom_at": "zone-boundary point k = (0.5, 0, 0.5)", "least_direct_gap_eV": 3.32, "band_gap_with_spin_orbit_eV": null}, "ground_state": {"method": "r²SCAN+rVV10", "program": "dft", "energy_above_hull_meV_per_atom": 40, "band_gap_eV": 1.08, "band_gap_with_spin_orbit_eV": 0.85, "magnetic_order": "ferromagnetic", "kind_of_order_is_decided_in_this_method": false}, "notes_on_the_results": {"notes": ["Both edges belong to the majority spin.", "HSE06 with spin–orbit coupling isn't set up here for magnets. The change that the coupling makes in r²SCAN+rVV10 would leave a gap of 3.09 eV, but what it does to this partly filled shell there needn't hold in HSE06.", "The remaining notes are on the crystal's structure and ground state.", "The ground state's moments on plutonium are the spins alone, without the orbital moments that spin–orbit coupling brings. The real moments on plutonium, and their order, may be quite different, or they may vanish.", "The magnetic order is undecided, since the lowest states are too close to rank with confidence.", "A distortion to a lower symmetry strains the crystal by up to 0.3%, which is averaged out in the structure that is given."]}, "run_times": {"this_property": ["HSE06 single point with band energies, 2 runs (10 atoms, 3×3×3 k-mesh, bands at 6 k-points, spin-polarised): 3.1 to 6.4 min each on 16 vCPUs (Intel Xeon).", "PBEsol+U single point, 2 runs (10 atoms, 2×2×2 k-mesh, spin-polarised): 12 to 17 s each on 4 vCPUs (Intel Xeon).", "PBEsol+U search for the lowest filling of the orbitals (10 atoms, 2×2×2 k-mesh, spin-polarised, light settings): 44 s on 4 vCPUs (Intel Xeon).", "Together these used 2.6 vCPU-hours."]}}